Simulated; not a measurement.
{"formula": "FePd2Pt3", "space_group": "Cmmm", "property": "relaxed structure and formation energy", "method": {"name": "r²SCAN", "program": "our DFT code", "known_error": "On magnetic metals in our tests, it missed measured formation enthalpies by 0.08 eV per atom and volumes by 2% on average. Its competing phases and elements may have used any of our builds. Put on one zero, their energies agreed within 0.13 meV per atom in nine of ten, but about one magnetic run in fifty ended in another state."}, "notes": ["A learned potential took the relaxation's first steps, and DFT finished it. No distortion of lower symmetry was looked for, except any that an order of spins or orbitals brings, so the crystal may be unstable against one.", "The values with spin–orbit coupling rest on a further run, with no atom moved and the spins started along c. All the others leave it out. In our tests on six compounds, our DFT code and VASP differed by 0.01 eV per atom on average in the coupling's effect on the formation energy.", "The hull is built from a list of measured and predicted phases of these elements, in the same method. Most of those were relaxed by a learned potential and then loosely by DFT, which in a few left the potential's cell as it was.", "In our tests the cohesive energies of 22 transition metals missed by 0.4 eV per atom on average, and a compound carries its elements' errors in proportion.", "The states at the Fermi level are averaged over about 0.1 eV.", "A label such as Pd1 counts that element's sites, in the structure's order.", "The formation energy is relative to ferromagnetic bcc Fe, fcc Pd (ferromagnetic in r²SCAN, unlike the real metal; the moments lower that metal by about 10 meV per Pd atom) and fcc Pt.", "Our list of phases has no other structure of this formula, so none was compared.", "r²SCAN puts the magnetic metals Cr, Fe and Co too low in energy beside many of their compounds, so one that has been made can seem unstable, most of all where that element is among its competing phases. In our tests, the formation energies of CoSb, Co₂P, Zr₂Co, HfCo₂, FeGe, FeSi and Cr₃Si lay about 0.1 to 0.2 eV per atom above measured ones, but those of Pt's alloys with Cr or Fe (CrPt₃, FePt, FePt₃ and Fe₃Pt) lay about as far below.", "r²SCAN can give a metal moments that are too large, or that the real one lacks, and can choose the wrong order."], "values": {"formation_energy_eV_per_atom": -0.207, "energy_above_hull_meV_per_atom": 0, "cohesive_energy_eV_per_atom": 5.19, "band_gap_eV": 0.0, "states_at_fermi_level_per_eV_per_atom": 0.65, "unenhanced_sommerfeld_coefficient_mJ_per_K2_per_mol_of_atoms": 1.52, "density_g_per_cm3": 16.02, "volume_Å3_per_atom": 14.75, "magnetic_order": "ferromagnetic", "kind_of_order_is_decided_in_this_method": true, "net_moment_μB_per_formula_unit": 5.12, "formation_energy_with_spin_orbit_eV_per_atom": -0.195, "band_gap_with_spin_orbit_eV": 0.0, "states_at_fermi_level_with_spin_orbit_per_eV_per_atom": 0.69, "dimensions_of_bonding": 3, "is_polar": false, "nearest_neighbours_Å": {"Fe–Pt": 2.65, "Pd–Pt": 2.69, "Pd–Pd": 2.73}, "neighbours": {"Fe": "8 Pt (4 at 2.65, 2 at 2.67 and 2 at 2.69 Å), 2 Pd at 2.72 Å and 2 Fe at 2.88 Å [cuboctahedron]", "Pd1": "8 Pt (4 at 2.69 and 4 at 2.72 Å) and 4 Fe at 2.72 Å [cuboctahedron]", "Pd2": "8 Pt (4 at 2.76 and 4 at 2.87 Å) and 4 Pd at 2.79 Å [cuboctahedron]", "Pd3": "4 Pd (2 at 2.73 and 2 at 2.79 Å) and 8 Pt (2 at 2.79, 2 at 2.80 and 4 at 2.83 Å) [cuboctahedron]", "Pt1": "2 Fe at 2.67 Å, 6 Pd (2 at 2.72, 2 at 2.76 and 2 at 2.79 Å) and 4 Pt at 2.80 Å [cuboctahedron]", "Pt2": "3 Fe (2 at 2.65 and 1 at 2.69 Å), 5 Pd at 2.69 to 2.87 Å and 4 Pt (2 at 2.72 and 2 at 2.80 Å) [cuboctahedron]"}, "lowest_mixture_of_other_formulas": [{"formula": "FePd6Pt2", "space_group": "P4_2/mnm", "share_of_atoms": 0.429, "formation_energy_eV_per_atom": -0.135, "structure_is_by_analogy": true}, {"formula": "FePt3", "space_group": "Pm-3m", "share_of_atoms": 0.381, "formation_energy_eV_per_atom": -0.297, "structure_is_from": "the Materials Project"}, {"formula": "FePd2Pt5", "space_group": "I4/mmm", "share_of_atoms": 0.191, "formation_energy_eV_per_atom": -0.191, "structure_is_from": "Alexandria"}], "energy_above_that_mixture_meV_per_atom": 0}, "structure": {"cell": {"a": 3.904, "b": 11.79, "c": 7.694}, "sites": [["Fe", "4i", 0, 0.3395, 0], ["Pd", "2a", 0, 0, 0], ["Pd", "2d", 0, 0, 0.5], ["Pd", "4j", 0, 0.3312, 0.5], ["Pt", "4l", 0, 0.5, 0.2456], ["Pt", "8n", 0, 0.1698, 0.233]], "relaxed_in": "r²SCAN", "before_relaxation": {"source": "a calculated one from the Alexandria database", "space_group": "Cmmm", "cell": {"a": 3.927, "b": 11.811, "c": 7.802}, "sites": [["Fe", "4i", 0, 0.3372, 0], ["Pd", "2a", 0, 0, 0], ["Pd", "2d", 0, 0, 0.5], ["Pd", "4j", 0, 0.3314, 0.5], ["Pt", "4l", 0, 0.5, 0.2452], ["Pt", "8n", 0, 0.1697, 0.2341]]}}, "run_times": {"relaxation_and_ground_state": ["The learned potential PET-OMat, first guess at the structure, which DFT may not use (12 atoms): 9 s on 4 vCPUs (Intel Xeon).", "Our DFT code, r²SCAN single point, 2 runs (12 atoms): 10 s (48 k-points, spin-polarised) and 10 s (240 k-points, light settings) on 4 vCPUs (AMD EPYC).", "Our DFT code, r²SCAN single point, 19 runs (spin-polarised): from 11 s (12 atoms, 240 k-points, light settings) to 2.1 min (48 atoms, 150 k-points) on 16 vCPUs (AMD EPYC), summing to 11 min.", "Our DFT code, r²SCAN relaxation, 4 runs (spin-polarised): from 18 s (12 atoms, 240 k-points, 5 steps) to 3.6 min (48 atoms, 150 k-points, 4 steps) on 16 vCPUs (AMD EPYC), summing to 5.1 min.", "Our DFT code, r²SCAN single point (12 atoms, 240 k-points, spin-polarised, light settings): 29 s on 16 vCPUs (AMD EPYC).", "Our DFT code, r²SCAN single point with band energies (12 atoms, 600 k-points, bands at 204 k-points, spin-polarised): 51 s on 16 vCPUs (AMD EPYC).", "Our DFT code, r²SCAN single point with density of states (12 atoms, 96 k-points, 768-point k-mesh for the density of states, spin-polarised): 25 s on 16 vCPUs (AMD EPYC).", "Our DFT code, r²SCAN+SOC single point with density of states (12 atoms, 96 k-points, 768-point k-mesh for the density of states): 52 s on 16 vCPUs (AMD EPYC).", "Together these used 5.1 vCPU-hours."]}}